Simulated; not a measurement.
{"formula": "FeCo4Ga3", "space_group": "P4/mmm", "property": "vacancy", "of": {"defect": "Ga vacancy", "site": ["Ga", "1b", 0, 0, 0.5], "ends_as": "Co on Ga's site beside a vacancy of Co", "charge": 0}, "method": {"name": "r²SCAN supercell, relaxed in a fixed cell", "program": "dft", "known_error": "In 25 pure metals the vacancy's energy was 0.3 eV from the measured one on average and up to 1.1 eV off; no alloy or metallic compound was checked, and of magnetic compounds only two oxides, whose O vacancies were 0.3 and 0.9 eV too high."}, "notes": ["It is in an antiferromagnetic supercell of 128 atoms that repeats every 8.2 Å.", "In the compound the chemical potential of Ga is at most its element's, and wherever it is lower, the vacancy costs less by as much.", "An element's sites are numbered in the order in which the structure lists them.", "The remaining notes are on the crystal's structure and ground state.", "r²SCAN puts the magnetic metals Cr, Fe and Co too low in energy beside many of their compounds, so one that has been made can seem unstable, most of all where that element is among its competing phases.", "r²SCAN can give a metal moments that are too large, or that the real one lacks, and can choose the wrong order."], "values": {"formation_energy_with_its_atom_put_in_its_element_eV": 1.23, "the_same_with_no_atom_moved_eV": 2.55, "element_as": "α-Ga (space group Cmce)", "change_of_net_moment_muB": 2.7}, "structure": {"cell": {"a": 2.886, "c": 11.176}, "sites": [["Fe", "1a", 0, 0, 0], ["Co", "2h", 0.5, 0.5, 0.1212], ["Co", "2h", 0.5, 0.5, 0.3747], ["Ga", "1b", 0, 0, 0.5], ["Ga", "2g", 0, 0, 0.2489]], "relaxed_in": "r²SCAN", "starting_structure": "a calculated one from the Alexandria database"}, "ground_state": {"method": "r²SCAN", "program": "dft", "energy_above_hull_meV_per_atom": 18, "magnetic_order": "antiferromagnetic"}, "notes_on_the_results": {"notes": ["Of the sites that DFT relaxed, the cheapest is Ga1.", "Relaxing moves the nearest atoms: 8 Co by between 2.39 Å inwards and 0.01 Å outwards; 6 Ga by 0.06 Å inwards on average. One Co atom moves into the empty site and leaves its own, so the defect is an antisite beside a vacancy of Co. The distances that shorten by 0.4 Å or more, to under 3.6 Å, are 2 Co–Co from 2.89 to 2.43 Å, 3 Co–Co from 4.04 to 2.50 Å, 1 Co–Co from 4.95 to 2.56 Å and 3 Co–Ga from 4.74 to 2.87 Å.", "A learned potential (PET-OMat) gave DFT its first guesses. It also pushed the atoms around this vacancy to look for other minima, and the lowest that it reached in that way led DFT to the form that counts. Such a search can miss a still lower one. Also relaxed: Ga2 from a pushed guess, 0.05 eV higher (its largest move is Co's 2.38 Å and its shortest new contact is Co–Co at 2.39 Å); Ga1 from its first guess, 1.13 eV higher (its largest move is Ga's 0.10 Å); Ga2 from its first guess, 1.14 eV higher (its largest move is Ga's 0.10 Å). Part of that comparison is only on the relaxation's coarser k-points."]}, "run_times": {"this_property": ["Choice of a supercell: 1 s on 16 vCPUs (AMD EPYC).", "The learned potential PET-OMat, relaxations of a supercell with a vacancy (127 atoms, 2 defect positions): 58 s on 16 vCPUs (AMD EPYC).", "r²SCAN relaxation in a fixed cell, 5 runs (16 k-points, spin-polarised): from 9.8 min (127 atoms, 4 steps) to 16 min (127 atoms, 5 steps) on 16 vCPUs (Intel Xeon), summing to 72 min.", "r²SCAN single point, 3 runs (spin-polarised): from 30 s (16 atoms, 800 k-points) to 15 min (127 atoms, 16 k-points) on 16 vCPUs (Intel Xeon), summing to 30 min.", "r²SCAN single point (16 atoms, 128 k-points, spin-polarised): 15 s on 4 vCPUs (Intel Xeon).", "r²SCAN single point, 2 runs (127 atoms, 100 k-points, spin-polarised): 25 to 31 min each on 32 vCPUs (Intel Xeon).", "Together these used 57 vCPU-hours.", "Its runs, timed or not, include those on the perfect crystal, but not any shared ones behind its element's energy."]}}